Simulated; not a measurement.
{"formula": "ZnS", "space_group": "P3m1", "property": "relaxed structure and formation energy", "method": {"name": "r²SCAN", "program": "dft", "known_error": "On compounds other than oxides and halides in our tests, it missed measured formation enthalpies by 0.06 eV per atom and volumes by 1.6% on average. Its competing phases and elements may have used any of our builds. Put on one zero, their energies agreed within 0.13 meV per atom in nine of ten, but about one magnetic run in fifty ended in another state."}, "notes": ["A learned potential took the relaxation's first steps, and DFT finished it. No distortion of lower symmetry was looked for, except any that an order of spins or orbitals brings, so the crystal may be unstable against one.", "The hull is built from a list of measured and predicted phases of these elements, in the same method. Most of those were relaxed by a learned potential and then loosely by DFT, which in a few left the potential's cell as it was.", "A label such as Zn1 counts that element's sites, in the structure's order.", "The formation energy is relative to hcp Zn and orthorhombic S₈.", "The gap in r²SCAN is typically 20 to 30% too narrow, by our tests."], "structure": {"cell": {"a": 3.81, "c": 31.133}, "sites": [["Zn", "1a", 0, 0, 0], ["Zn", "1a", 0, 0, 0.2002], ["Zn", "1a", 0, 0, 0.4004], ["Zn", "1a", 0, 0, 0.7002], ["Zn", "1b", "1/3", "2/3", 0.1001], ["Zn", "1b", "1/3", "2/3", 0.5003], ["Zn", "1b", "1/3", "2/3", 0.8001], ["Zn", "1c", "2/3", "1/3", 0.3003], ["Zn", "1c", "2/3", "1/3", 0.6002], ["Zn", "1c", "2/3", "1/3", 0.9001], ["S", "1a", 0, 0, 0.0749], ["S", "1a", 0, 0, 0.2751], ["S", "1a", 0, 0, 0.4753], ["S", "1a", 0, 0, 0.7751], ["S", "1b", "1/3", "2/3", 0.1752], ["S", "1b", "1/3", "2/3", 0.5752], ["S", "1b", "1/3", "2/3", 0.8751], ["S", "1c", "2/3", "1/3", 0.3753], ["S", "1c", "2/3", "1/3", 0.6752], ["S", "1c", "2/3", "1/3", 0.975]], "relaxed_in": "r²SCAN", "before_relaxation": {"source": "a calculated one from the Materials Project", "space_group": "P3m1", "cell": {"a": 3.808, "c": 31.136}, "sites": [["Zn", "1a", 0, 0, 0], ["Zn", "1a", 0, 0, 0.2001], ["Zn", "1a", 0, 0, 0.4002], ["Zn", "1a", 0, 0, 0.7001], ["Zn", "1b", "1/3", "2/3", 0.1001], ["Zn", "1b", "1/3", "2/3", 0.5001], ["Zn", "1b", "1/3", "2/3", 0.8001], ["Zn", "1c", "2/3", "1/3", 0.3001], ["Zn", "1c", "2/3", "1/3", 0.6001], ["Zn", "1c", "2/3", "1/3", 0.9001], ["S", "1a", 0, 0, 0.0749], ["S", "1a", 0, 0, 0.275], ["S", "1a", 0, 0, 0.4751], ["S", "1a", 0, 0, 0.775], ["S", "1b", "1/3", "2/3", 0.1751], ["S", "1b", "1/3", "2/3", 0.5751], ["S", "1b", "1/3", "2/3", 0.875], ["S", "1c", "2/3", "1/3", 0.3751], ["S", "1c", "2/3", "1/3", 0.6751], ["S", "1c", "2/3", "1/3", 0.975]]}}, "values": {"formation_energy_eV_per_atom": -0.981, "energy_above_hull_meV_per_atom": 0, "cohesive_energy_eV_per_atom": 3.19, "band_gap_eV": 2.72, "gap_is_direct": true, "least_direct_gap_eV": 2.72, "density_g_per_cm3": 4.13, "volume_Å3_per_atom": 19.57, "magnetic_order": "none", "dimensions_of_bonding": 3, "is_polar": true, "nearest_neighbours_Å": {"Zn–S": 2.33}, "neighbours": {"Zn1, Zn2, Zn3, Zn4, Zn5, Zn6, Zn7, Zn8, Zn9 and Zn10": "4 S at 2.33 to 2.34 Å [ZnS₄ tetrahedron]", "S1, S2, S3, S4, S5, S6, S7, S8, S9 and S10": "4 Zn at 2.33 to 2.34 Å"}, "shortest_distances_of_other_pairs_Å": {"Zn–Zn": 3.81}, "lowest_mixture_of_other_formulas": [{"formula": "ZnS2", "space_group": "Pa-3", "share_of_atoms": 0.75, "formation_energy_eV_per_atom": -0.51, "structure_is_from": "the Materials Project"}, {"formula": "Zn", "share_of_atoms": 0.25}], "energy_above_that_mixture_meV_per_atom": -599}, "measured": ["Measured on ZnS (zincblende, F-43m): band gap 3.66 eV (300 K).", "Measured on ZnS (sphalerite, F-43m): band gap 3.6 eV (at Γ).", "Measured on ZnS (β (cubic)): band gap 3.6 eV (direct).", "Measured on ZnS (β, F-43m): band gap 3.6 eV (0 K).", "Measured on ZnS (zinc blende, F-43m): band gap 3.68 eV (direct, bulk).", "Measured on ZnS (zinc blende, F-43m): cohesive energy 609 kJ/mol, or 3.16 eV per atom.", "Measured on ZnS (sphalerite, F-43m): cohesive energy 3.17 eV per atom.", "Measured on ZnS (zinc blende, F-43m): cohesive energy 609 kJ/mol.", "Measured on ZnS (hexagonal, P63mc): density 4.089 g/cm³ (single crystal, 298 K).", "Measured on ZnS (β, hexagonal 6mm, P63mc): density 4.1 g/cm³ (single crystal).", "Measured on ZnS (hexagonal, P63mc): density 3980 kg/m³ (298 K).", "Measured on ZnS (F-43m): formation enthalpy -206 kJ/mol, or -1.07 eV/atom (298 K, thermochemical tables).", "Measured on ZnS (sphalerite, F-43m): formation enthalpy -202.9 kJ/mol, or -1.051 eV/atom (298 K).", "Measured on ZnS (sphalerite, F-43m): formation enthalpy -201 kJ/mol (298 K).", "Measured on ZnS (4-layer polytype, P63mc): volume 19.81 Å³/atom (diffraction).", "Measured on ZnS (16-layer polytype, P63mc): volume 19.78 Å³/atom (diffraction)."], "notes_on_the_results": {"notes": ["Through its 4 S, each Zn shares corners with 12 Zn (Zn–S–Zn 109 to 110°).", "Another structure of this formula, a measured one (COD 9000107) in space group F-43m, lies 1 meV per atom below the crystal, which counts as a tie, and has nearly the same volume.", "No moments survive from a start with parallel spins.", "The band gap is direct, at Γ."]}, "run_times": {"relaxation_and_ground_state": ["The learned potential PET-MAD, first guess at the structure, which DFT may not use (20 atoms): 13 s on 4 vCPUs (Intel Xeon).", "r²SCAN single point, 2 runs (20 atoms): 18 s (144 k-points) and 23 s (36 k-points, spin-polarised) on 4 vCPUs (AMD EPYC).", "r²SCAN relaxation (20 atoms, 36 k-points, 4 steps): 6 s on 16 vCPUs (AMD EPYC).", "r²SCAN single point with band energies (20 atoms, 36 k-points, bands at 26 k-points): 9 s on 16 vCPUs (AMD EPYC).", "r²SCAN single point with band energies (20 atoms, 36 k-points, bands at 3 k-points): 8 s on 4 vCPUs (AMD EPYC).", "Together these used 8.1 vCPU-minutes."]}}